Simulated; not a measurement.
{"formula": "Hf2CoCuSn2", "space_group": "P3m1", "property": "orbital make-up of the electronic states", "method": {"name": "r²SCAN, with Löwdin's projections of the states", "program": "our DFT code", "known_error": "In our tests on 61 crystals, our DFT code and VASP agreed within 0.05 eV on a centre and 1 point on a share nine times in ten, but another choice of orbitals often changes a share by 10 to 60% of itself, and typically moves a centre by 0.1 eV, or by 0.3 for an early metal's d and 0.7 for a metal's p."}, "notes": ["Our DFT code projects the states on free atoms' orbitals, made orthogonal by Löwdin's method, and our own script averages over energy, so counts and shares are approximate.", "A shell's centre is the mean energy of the middle 80% of its filled states, over all its element's atoms, and its marks are the means around their 10% and 90% points. Its count includes its share of the bonds, so a formally empty shell has one too.", "Energies are from the Fermi level, and states are counted down to −12 eV, or −17 for Hf 5d, Sn 5s and Sn 5p. A shell may have gaps between its marks, so its centre is a mean and needn't be a level. Weight in a distant band can pull a mark far out, and the centre too.", "Densities of states are of both spins, and are converged to about 5%, except beside narrow peaks and in dips. Those at the Fermi level are averaged over about 0.1 eV, so beside a steep edge they take in its tail.", "The rest of the states lies in shells that aren't named, such as most elements' outer s, or in no orbital, as between the atoms. Most metals' empty p shells aren't projected on, so their neighbours' counts and shares take in part of that weight.", "These states are calculated without spin–orbit coupling, which would split Hf 5d and Sn 5p.", "The remaining notes are on the crystal's structure and ground state.", "r²SCAN puts the magnetic metals Cr, Fe and Co too low in energy beside many of their compounds, so one that has been made can seem unstable, most of all where that element is among its competing phases."], "caution": "Some of these results are doubtful; see the notes after them.", "structure": {"cell": {"a": 4.316, "c": 6.784}, "sites": [["Hf", "1a", 0, 0, 0], ["Hf", "1a", 0, 0, 0.479], ["Co", "1b", "1/3", "2/3", 0.1361], ["Cu", "1c", "2/3", "1/3", 0.6401], ["Sn", "1b", "1/3", "2/3", 0.7513], ["Sn", "1c", "2/3", "1/3", 0.2411]], "relaxed_in": "r²SCAN", "starting_structure": "a calculated one from the Materials Project"}, "values": {"filled_shells": {"Hf 5d": {"electrons_per_atom": 3.2, "centre_eV": -2.82, "lower_mark_eV": -6.8, "upper_mark_eV": -1.0}, "Co 3d": {"electrons_per_atom": 8.0, "centre_eV": -1.89, "lower_mark_eV": -3.3, "upper_mark_eV": -1.1}, "Cu 3d": {"electrons_per_atom": 9.7, "centre_eV": -4.23, "lower_mark_eV": -4.9, "upper_mark_eV": -3.2}, "Sn 5s": {"electrons_per_atom": 1.3, "centre_eV": -8.77, "lower_mark_eV": -10.1, "upper_mark_eV": -5.1}, "Sn 5p": {"electrons_per_atom": 3.2, "centre_eV": -3.68, "lower_mark_eV": -6.0, "upper_mark_eV": -1.5}}, "states_at_the_fermi_level_per_eV_per_atom": 0.11, "mean_states_per_eV_per_atom_in_ranges_from_the_fermi_level": {"−1.5 to 0 eV": 0.55, "−0.3 to 0 eV": 0.041, "0 to 0.3 eV": 0.56, "0 to 1.5 eV": 0.59}, "shares_at_the_fermi_level_percent": {"Co 3d": 41, "Hf 5d": 41, "Sn 5p": 10, "Cu 3d": 2, "Sn 5s": 1, "the rest": 5}, "states_at_the_fermi_level_per_eV_per_atom_of_its_element": {"Hf 5d": 0.14, "Co 3d": 0.28, "Cu 3d": 0.013, "Sn 5s": 0.002, "Sn 5p": 0.034}}, "ground_state": {"method": "r²SCAN", "program": "our DFT code", "energy_above_hull_meV_per_atom": 9, "magnetic_order": "none"}, "notes_on_the_results": {"notes": ["Averaged over about 0.1 eV, the curve that gives the ranges' means has 0.208 at its own Fermi level, so the figures at the Fermi level depend much on how the states are smeared and sampled.", "Within 1.5 eV of the Fermi level the density of states, per eV and atom and averaged over about 0.1 eV, is highest (1.65) at −1.20 eV. It stays above half of that from −1.38 to −0.98 eV. Within 1.5 eV of the Fermi level it is lowest (0.037) at −0.15 eV.", "The remaining notes are on the crystal's structure and ground state.", "The ground state's bands, in r²SCAN, touch or overlap only slightly, and that functional can close a real gap."]}, "run_times": {"this_property": ["Our DFT code, r²SCAN single point with density of states (6 atoms, 600 k-points, 3,240-point k-mesh for the density of states): 30 s on 16 vCPUs (AMD EPYC)."]}}